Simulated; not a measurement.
{"formula": "Sc2S", "space_group": "P4/nmm", "property": "magnetic moments under pressure", "method": {"name": "r²SCAN, from cells of slightly less and more volume with the shape and atoms relaxed, at 0 K", "program": "dft", "known_error": "In our tests of r²SCAN on three strongly magnetic metals, the net moment's fall with pressure was within 12% of the measured one in two of them, but three times too small in YFe₂, and in 29 crystals whose d ln m/d ln V was 1 or more, another meta-GGA found no magnetic order in half, and typically differed by a factor of two in the rest."}, "caution": "The crystal's structure or ground state is in some doubt; see the notes after the results.", "values": {"log_moment_slope_with_log_volume": 1.03, "hydrostatic_bulk_modulus_GPa": 76.8}, "structure": {"origin_choice": 2, "cell": {"a": 3.65, "c": 9.279}, "sites": [["Sc", "2c", 0.25, 0.25, 0.0963], ["Sc", "2c", 0.25, 0.25, 0.6456], ["S", "2c", 0.25, 0.25, 0.3696]], "relaxed_in": "r²SCAN", "starting_structure": "a calculated one from the Open Quantum Materials Database"}, "ground_state": {"method": "r²SCAN", "program": "dft", "energy_above_hull_meV_per_atom": 21, "magnetic_order": "ferromagnetic"}, "notes_on_the_results": {"notes": ["With 2% less and more volume (steps of 0.02 in ln V), and the shape and atoms relaxed, in the same magnetic order, the pressure changes by +1.60 and −1.47 GPa, which is a bulk modulus of 76.8 GPa. Each 1% of volume changes a by 0.23% and c by 0.55%.", "The integral of the spin density's size, which is 0.15 μB per atom, changes by −2.03% when squeezed and by +2.10% when stretched, so d ln m/d ln V is 1.03. The net moment changes by −0.012 and +0.012 μB per formula unit.", "The remaining notes are on the crystal's structure and ground state.", "Learned potentials relaxed some other structures of this formula and put them higher, and DFT didn't calculate them, so one may still be lower.", "DFT often gives a metal weak moments that the real one lacks, so this one's may not be real."]}, "run_times": {"this_property": ["r²SCAN relaxation in a fixed cell, 5 runs (6 atoms, 726 k-points, spin-polarised): from 11 s (2 steps) to 20 s (4 steps) on 16 vCPUs (AMD EPYC), summing to 76 s."]}}